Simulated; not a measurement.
{"formula": "Ga(NO2)(NO3)4", "space_group": "I-4", "property": "Bader charges", "method": {"name": "r²SCAN+rVV10, with Bader's analysis of the density", "program": "our DFT code", "known_error": "In our tests on over 100 crystals, our DFT code's and VASP's mean charges of an element differed by 0.01 e in the median, and by about 0.3 e at most, in perchlorates, where our DFT code's match a calculation with all the electrons."}, "notes": ["Sites are numbered by element in the order of the structure's list, and are given only where an element's atoms differ by 0.05 e or more.", "A Bader charge is not an oxidation state: in a salt it's usually smaller, and in an alloy it also counts how the atoms share the space.", "Our own script averages the atoms' charges, and gives any maximum of the density on a bond between two like atoms of a non-metal or metalloid to those atoms.", "The remaining notes are on the crystal's structure and ground state.", "A real form can lie above another if it is made at high pressure or temperature. DFT can also misrank two forms, as r²SCAN puts rutile above anatase, and hcp Co above bcc.", "In a crystal of molecules, the gap in r²SCAN+rVV10 was typically 35 to 45% narrower than by G₀W₀ in our tests."], "structure": {"cell": {"a": 9.144, "c": 5.749}, "sites": [["Ga", "2a", 0, 0, 0], ["N", "2c", 0, 0.5, 0.25], ["N", "8g", 0.1613, 0.1591, 0.2965], ["O", "4f", 0, 0.5, 0.0558], ["O", "8g", 0.0357, 0.1682, 0.1781], ["O", "8g", 0.0398, 0.7776, 0.6978], ["O", "8g", 0.2025, 0.271, 0.387]], "relaxed_in": "r²SCAN+rVV10", "starting_structure": "a measured one from the Crystallography Open Database"}, "values": {"mean_charges_e": {"Ga": 1.99, "N": 0.93, "O": -0.48}, "charges_of_unlike_sites_e": {"N1": 1.04, "N2": 0.91, "O1": -0.07, "O2": -0.68, "O3": -0.49, "O4": -0.46}, "mean_basin_volumes_Å3": {"Ga": 8.2, "N": 5.7, "O": 14.5}}, "ground_state": {"method": "r²SCAN+rVV10", "program": "our DFT code", "energy_above_hull_meV_per_atom": 6, "magnetic_order": "none"}, "notes_on_the_results": {"notes": ["The remaining notes are on the crystal's structure and ground state.", "Its volume ends 9% smaller than in the measured structure from which it began. The calculation leaves out thermal and zero-point expansion.", "The crystal lies 6 meV per atom above another structure of this formula, a measured one (COD 4321398) in space group C2."]}, "run_times": {"this_property": ["Our DFT code, r²SCAN+rVV10 single point with Bader charges (20 atoms, 160 k-points): 8 s on 16 vCPUs (AMD EPYC)."]}}